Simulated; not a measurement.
{"formula": "SrPd2ZnGa", "space_group": "I-4m2", "property": "Bader charges", "method": {"name": "r²SCAN, with Bader's analysis of the density", "program": "our DFT code", "known_error": "In our tests on over 100 crystals, our DFT code's and VASP's mean charges of an element differed by 0.01 e in the median, and by about 0.3 e at most, in perchlorates, where our DFT code's match a calculation with all the electrons."}, "notes": ["A Bader charge is not an oxidation state: in a salt it's usually smaller, and in an alloy it also counts how the atoms share the space.", "Our own script averages the atoms' charges, and gives any maximum of the density on a bond between two like atoms of a non-metal or metalloid to those atoms.", "Electrons between the atoms, as in an electride, count as an atom's unless the density has a maximum there."], "caution": "The crystal's structure or ground state is in some doubt; see the notes after the results.", "structure": {"cell": {"a": 4.325, "c": 10.741}, "sites": [["Sr", "2a", 0, 0, 0], ["Pd", "4e", 0, 0, 0.3731], ["Zn", "2c", 0, 0.5, 0.25], ["Ga", "2d", 0, 0.5, 0.75]], "relaxed_in": "r²SCAN", "starting_structure": "a calculated one from the Alexandria database"}, "values": {"mean_charges_e": {"Sr": 1.41, "Pd": -0.94, "Zn": 0.23, "Ga": 0.24}, "mean_basin_volumes_Å3": {"Sr": 18.8, "Pd": 24.3, "Zn": 15.7, "Ga": 17.3}}, "ground_state": {"method": "r²SCAN", "program": "our DFT code", "energy_above_hull_meV_per_atom": 66, "magnetic_order": "none"}, "notes_on_the_results": {"notes": ["The remaining notes are on the crystal's structure and ground state.", "Another structure of this formula, one from our own calculations in space group P4/nmm, lies 63 meV per atom below the crystal."]}, "run_times": {"this_property": ["Our DFT code, r²SCAN single point with Bader charges (5 atoms, 864 k-points): 23 s on 4 vCPUs (AMD EPYC)."]}}